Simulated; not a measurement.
{"material": "amorphous La₀.₇Y₀.₃O₁.₂₉N₀.₁₄ on SiGe₃", "family": "amorphous insulators on silicon, germanium and other cubic channels", "design": {"channel": "SiGe3", "host": "La", "guest": "Y", "share": 0.3, "nitrogen": 0.1}, "what": "one periodic stack of amorphous La₀.₇Y₀.₃O₁.₂₉N₀.₁₄ and SiGe₃(001), with two interfaces", "formula": "La32Y14Ge64N8O73Si24", "method": "A stack is periodic, with two abrupt interfaces on SiGe₃(001), and has no native oxide, interlayer, hydrogen or fixed charge. The insulator has just enough extra anions to take the electrons of the faces' cut bonds. The channel is an unstrained, ordered cell of eight atoms, and not a random alloy. The insulator was melted and quenched between the faces by the learned potential PET-MAD, with every mass set to 25 u, under restraints that keep the channel whole, its back bonds free of anions, the anions apart and the film unpolarised. Then r²SCAN relaxed it for up to about eight steps at one k-point, with the channel's inner planes held, and lined up the two sides by the potentials at their atoms. The insulator's edges are medians over 6 cells of the glass alone, which PET-MAD quenched and r²SCAN relaxed. They are from PBE0 with 1/ε∞ of exact exchange, in one snapshot of PET-MAD's zero-point and 300 K vibrations. The channel's edges are HSE06's at r²SCAN's lattice, with the valence edge raised as spin–orbit coupling raises r²SCAN's. The code is our DFT code, but for the channel's lattice and spin–orbit shift and the glass's ε∞, which are VASP's.", "check_against_measurements": {"summary": "This method failed its check, against internal photoemission from one group on 12 channels and photoemission from seven groups on silicon. Between channels, a change in the insulator's conduction edge over the channel's valence edge was 0.68 eV off (root mean square), where 0.5 was allowed and predicting no change gives 0.70. A change of insulator was 0.69 eV off for electrons, against 0.64, and 0.87 for holes, against 0.92. Without silica, both were about twice as far off as predicting no change. Against internal photoemission, the conduction edges of insulators other than silica lay 0.5 eV too low on silicon, on average, and 0.5 eV too high on germanium. Barriers for holes were 0.7 eV too high on average, and Al₂O₃'s and HfO₂'s on silicon 0.9 to 2.3 eV too high. Nine of the alloy channels weren't compared, SiGe among them. The channel's gap, which the barrier for electrons subtracts, is unchecked, as are the density, the permittivity and the bonds.", "properties": {}}, "caveats": ["The potential feels no long-range field, and it sets where the ions near the interface end up, and so the interface's dipole. Melting eight pairs again in r²SCAN moved their mean barriers by up to 0.7 eV, and the standard errors leave that out.", "A stack has a gap if r²SCAN gives it over 0.3 eV at its one k-point. The others are averaged in, and the mean is unsound if they are the majority.", "By our own rule, a cell is partly crystallised if its cations' strongest Bragg peak is over half a perfect crystal's. Glassy ones have 0.15 to 0.4 of it, and some lie between.", "The hybrid's gaps of these glasses can miss those of real films by about 2 eV either way. Silica's is 9.9 eV against a measured 8.9 (Afanas'ev and Stesmans, 2000)."], "this_stack": {"electron_barrier_ev": 1.817, "hole_barrier_ev": 1.009, "r2scan_gap_at_one_k_point_ev": 0.262}, "mean_of_all_stacks": {"electron_barrier_ev": 1.809, "hole_barrier_ev": 1.017, "percent_with_a_gap": 50.0}, "partly_crystallised": false, "strongest_bragg_peak_of_the_cations": 0.321, "mean_atom_of_the_channel_faces": {"bonds_to_insulator_anions": 1.938, "bonds_to_insulator_cations": 0.0, "bonds_along_the_face": 0.0, "share_with_under_four_bonds": 0.062}, "largest_force_left_ev_angstrom": 0.138, "quench_ps": 13.8, "structure_from_learned_potential": {"lattice_angstrom": [[11.229, 0.0, 0.0], [0.0, 11.229, 0.0], [0.0, 0.0, 33.255]], "sites_fractional": [["Ge", 0.0016, 0.9474, 0.4309], ["Ge", 0.2908, 0.2984, 0.4187], ["Ge", 0.0364, 0.5275, 0.425], ["Ge", 0.2594, 0.738, 0.4165], ["Ge", 0.5298, 0.0271, 0.4226], ["Ge", 0.7481, 0.2326, 0.4138], ["Ge", 0.51, 0.4941, 0.4164], ["Ge", 0.7186, 0.707, 0.4263], ["Ge", 0.3811, 0.1317, 0.3801], ["Ge", 0.3859, 0.6182, 0.3739], ["Ge", 0.8978, 0.1056, 0.3826], ["Ge", 0.878, 0.6233, 0.3833], ["Si", 0.1344, 0.3863, 0.3787], ["Si", 0.1358, 0.88, 0.3798], ["Si", 0.6354, 0.3744, 0.3746], ["Si", 0.6374, 0.8743, 0.3823], ["Si", 0.2548, 0.0045, 0.3389], ["Si", 0.2506, 0.5028, 0.3356], ["Si", 0.7565, 0.9989, 0.3396], ["Si", 0.7571, 0.5026, 0.3377], ["Ge", 0.004, 0.2522, 0.3402], ["Ge", 0.0037, 0.7542, 0.3397], ["Ge", 0.504, 0.2527, 0.3363], ["Ge", 0.5077, 0.7592, 0.338], ["Ge", 0.1264, 0.1236, 0.2955], ["Ge", 0.3736, 0.3764, 0.2955], ["Ge", 0.1264, 0.6236, 0.2955], ["Ge", 0.3736, 0.8764, 0.2955], ["Ge", 0.6264, 0.1236, 0.2955], ["Ge", 0.8736, 0.3764, 0.2955], ["Ge", 0.6264, 0.6236, 0.2955], ["Ge", 0.8736, 0.8764, 0.2955], ["Ge", 0.0014, 0.9986, 0.2523], ["Ge", 0.2486, 0.2514, 0.2523], ["Ge", 0.0014, 0.4986, 0.2523], ["Ge", 0.2486, 0.7514, 0.2523], ["Ge", 0.5014, 0.9986, 0.2523], ["Ge", 0.7486, 0.2514, 0.2523], ["Ge", 0.5014, 0.4986, 0.2523], ["Ge", 0.7486, 0.7514, 0.2523], ["Ge", 0.3736, 0.1236, 0.2101], ["Ge", 0.3736, 0.6236, 0.2101], ["Ge", 0.8736, 0.1236, 0.2101], ["Ge", 0.8736, 0.6236, 0.2101], ["Si", 0.1264, 0.3764, 0.2101], ["Si", 0.1264, 0.8764, 0.2101], ["Si", 0.6264, 0.3764, 0.2101], ["Si", 0.6264, 0.8764, 0.2101], ["Si", 0.2486, 0.9986, 0.1688], ["Si", 0.2486, 0.4986, 0.1688], ["Si", 0.7486, 0.9986, 0.1688], ["Si", 0.7486, 0.4986, 0.1688], ["Ge", 0.0014, 0.2514, 0.1688], ["Ge", 0.0014, 0.7514, 0.1688], ["Ge", 0.5014, 0.2514, 0.1688], ["Ge", 0.5014, 0.7514, 0.1688], ["Ge", 0.1264, 0.1236, 0.1266], ["Ge", 0.3736, 0.3764, 0.1266], ["Ge", 0.1264, 0.6236, 0.1266], ["Ge", 0.3736, 0.8764, 0.1266], ["Ge", 0.6264, 0.1236, 0.1266], ["Ge", 0.8736, 0.3764, 0.1266], ["Ge", 0.6264, 0.6236, 0.1266], ["Ge", 0.8736, 0.8764, 0.1266], ["Ge", 0.0051, 0.9986, 0.0835], ["Ge", 0.2406, 0.2556, 0.0818], ["Ge", 0.9999, 0.5036, 0.0792], ["Ge", 0.253, 0.7451, 0.0815], ["Ge", 0.5005, 0.002, 0.0828], ["Ge", 0.7517, 0.2459, 0.0835], ["Ge", 0.5085, 0.496, 0.082], ["Ge", 0.7477, 0.7499, 0.0809], ["Ge", 0.3543, 0.1128, 0.0418], ["Ge", 0.3897, 0.623, 0.0379], ["Ge", 0.884, 0.128, 0.0415], ["Ge", 0.8547, 0.6127, 0.0339], ["Si", 0.1348, 0.389, 0.035], ["Si", 0.1245, 0.8714, 0.0412], ["Si", 0.6299, 0.365, 0.0404], ["Si", 0.6374, 0.8924, 0.0401], ["Si", 0.2599, 0.9681, 0.9973], ["Si", 0.2951, 0.4834, 0.9934], ["Si", 0.7858, 0.9906, 0.9981], ["Si", 0.7508, 0.4541, 0.989], ["Ge", 0.9779, 0.2815, 0.9983], ["Ge", 0.9789, 0.7668, 0.9994], ["Ge", 0.4787, 0.2477, 0.0051], ["Ge", 0.4995, 0.7831, 0.9985], ["O", 0.3264, 0.7754, 0.4638], ["O", 0.2188, 0.8451, 0.7862], ["N", 0.7473, 0.1878, 0.7841], ["O", 0.8327, 0.6656, 0.8876], ["O", 0.7762, 0.0092, 0.8805], ["Y", 0.517, 0.3677, 0.6614], ["Y", 0.6989, 0.325, 0.8293], ["La", 0.8435, 0.6593, 0.8134], ["O", 0.6342, 0.6646, 0.5931], ["O", 0.762, 0.4436, 0.5351], ["O", 0.1172, 0.6119, 0.8823], ["O", 0.5003, 0.4998, 0.8767], ["La", 0.4326, 0.8778, 0.8177], ["La", 0.0659, 0.376, 0.8223], ["O", 0.6054, 0.8308, 0.858], ["Y", 0.3858, 0.2008, 0.8345], ["O", 0.6368, 0.1389, 0.4392], ["La", 0.2474, 0.8609, 0.7102], ["N", 0.1749, 0.0576, 0.6954], ["O", 0.9493, 0.0118, 0.7665], ["O", 0.0879, 0.9879, 0.4756], ["O", 0.8754, 0.3729, 0.8611], ["O", 0.0812, 0.7372, 0.6996], ["Y", 0.5294, 0.349, 0.9209], ["O", 0.3568, 0.3011, 0.8919], ["O", 0.4591, 0.7118, 0.7723], ["O", 0.2407, 0.6125, 0.5847], ["O", 0.8889, 0.6134, 0.6038], ["O", 0.3619, 0.8661, 0.9869], ["O", 0.7436, 0.0638, 0.9592], ["La", 0.3946, 0.0503, 0.6504], ["La", 0.7703, 0.8403, 0.6031], ["La", 0.2392, 0.2038, 0.739], ["La", 0.2415, 0.4219, 0.6002], ["O", 0.4663, 0.9457, 0.7013], ["La", 0.253, 0.6143, 0.5115], ["O", 0.3715, 0.0882, 0.7788], ["O", 0.8748, 0.8838, 0.9802], ["La", 0.4651, 0.5315, 0.8043], ["O", 0.4606, 0.8807, 0.5472], ["O", 0.2103, 0.9964, 0.9529], ["Y", 0.7482, 0.2516, 0.5129], ["O", 0.6886, 0.4023, 0.6214], ["La", 0.7196, 0.4329, 0.7347], ["Y", 0.5892, 0.4704, 0.567], ["O", 0.4521, 0.6202, 0.5312], ["La", 0.0997, 0.9948, 0.8175], ["O", 0.2576, 0.4929, 0.8197], ["La", 0.5855, 0.0092, 0.9106], ["O", 0.3986, 0.2356, 0.6966], ["N", 0.87, 0.4866, 0.6892], ["Y", 0.2813, 0.4866, 0.8869], ["La", 0.8566, 0.1922, 0.9088], ["O", 0.5935, 0.9477, 0.7749], ["La", 0.967, 0.5221, 0.9158], ["N", 0.8692, 0.3765, 0.9703], ["La", 0.9376, 0.8703, 0.8992], ["Y", 0.1697, 0.6892, 0.8249], ["O", 0.3454, 0.1109, 0.5345], ["La", 0.0528, 0.5241, 0.7141], ["O", 0.4372, 0.4708, 0.6122], ["O", 0.7549, 0.7678, 0.4746], ["O", 0.2595, 0.3978, 0.5306], ["O", 0.1503, 0.6365, 0.4382], ["La", 0.891, 0.594, 0.5343], ["O", 0.6864, 0.514, 0.8032], ["O", 0.664, 0.2552, 0.6975], ["La", 0.1807, 0.1753, 0.9116], ["La", 0.5525, 0.1366, 0.7473], ["O", 0.0253, 0.1984, 0.9555], ["La", 0.0378, 0.0774, 0.6412], ["O", 0.1974, 0.8037, 0.5383], ["O", 0.0281, 0.4348, 0.5621], ["O", 0.391, 0.3759, 0.9808], ["O", 0.9144, 0.226, 0.6194], ["O", 0.0113, 0.4929, 0.4763], ["La", 0.423, 0.7291, 0.5961], ["O", 0.5602, 0.2819, 0.5337], ["O", 0.9337, 0.8425, 0.8312], ["Y", 0.3852, 0.2803, 0.5037], ["O", 0.2648, 0.5535, 0.952], ["La", 0.9115, 0.8578, 0.7085], ["O", 0.0154, 0.0839, 0.8792], ["O", 0.1425, 0.8604, 0.8718], ["O", 0.1073, 0.4299, 0.6532], ["O", 0.0214, 0.5782, 0.7916], ["O", 0.1164, 0.3718, 0.8932], ["Y", 0.5353, 0.0674, 0.557], ["La", 0.6199, 0.6645, 0.8983], ["Y", 0.9331, 0.4197, 0.622], ["O", 0.7474, 0.7785, 0.6718], ["O", 0.6423, 0.2353, 0.8847], ["N", 0.2793, 0.8578, 0.6344], ["O", 0.9291, 0.1634, 0.5226], ["La", 0.2424, 0.7731, 0.9216], ["O", 0.9623, 0.8966, 0.6316], ["La", 0.1105, 0.7701, 0.6031], ["O", 0.225, 0.2366, 0.4628], ["Y", 0.2773, 0.9491, 0.5042], ["O", 0.5479, 0.7913, 0.9472], ["O", 0.3433, 0.7011, 0.8625], ["Y", 0.7274, 0.5891, 0.6502], ["La", 0.0631, 0.3058, 0.5068], ["O", 0.4257, 0.0372, 0.8669], ["O", 0.4672, 0.9766, 0.4679], ["O", 0.5095, 0.3136, 0.7983], ["La", 0.7689, 0.9711, 0.8099], ["O", 0.9023, 0.8247, 0.5484], ["N", 0.59, 0.5356, 0.6978], ["La", 0.8984, 0.1871, 0.7367], ["O", 0.6645, 0.4925, 0.9513], ["O", 0.8645, 0.0617, 0.6827], ["La", 0.5415, 0.7752, 0.4933], ["O", 0.8148, 0.303, 0.4549], ["Y", 0.8861, 0.9745, 0.5093], ["La", 0.5938, 0.7838, 0.7258], ["O", 0.5105, 0.1953, 0.6185], ["O", 0.0614, 0.323, 0.751], ["O", 0.7105, 0.0523, 0.5275], ["N", 0.4054, 0.3947, 0.4433], ["O", 0.5177, 0.1839, 0.9584], ["O", 0.0368, 0.7303, 0.9506], ["N", 0.5931, 0.6119, 0.442], ["La", 0.7212, 0.1691, 0.637], ["O", 0.7838, 0.7826, 0.76], ["O", 0.6265, 0.9876, 0.6118], ["O", 0.1901, 0.1996, 0.823]]}, "structure_after_r2scan": {"lattice_angstrom": [[11.229, 0.0, 0.0], [0.0, 11.229, 0.0], [0.0, 0.0, 33.255]], "sites_fractional": [["Ge", 0.989, 0.9358, 0.4334], ["Ge", 0.2809, 0.2999, 0.419], ["Ge", 0.0259, 0.5263, 0.426], ["Ge", 0.2489, 0.7374, 0.4176], ["Ge", 0.5271, 0.0315, 0.4279], ["Ge", 0.7509, 0.2341, 0.4167], ["Ge", 0.5021, 0.4923, 0.4204], ["Ge", 0.7026, 0.7167, 0.427], ["Ge", 0.3801, 0.1331, 0.3817], ["Ge", 0.3808, 0.6204, 0.3754], ["Ge", 0.8963, 0.1035, 0.3833], ["Ge", 0.8698, 0.6288, 0.3849], ["Si", 0.1264, 0.3876, 0.3782], ["Si", 0.1302, 0.8833, 0.3804], ["Si", 0.6323, 0.3742, 0.3771], ["Si", 0.6274, 0.8798, 0.3821], ["Si", 0.2545, 0.0031, 0.3397], ["Si", 0.2496, 0.5022, 0.3364], ["Si", 0.7546, 0.9993, 0.3401], ["Si", 0.7541, 0.5019, 0.3391], ["Ge", 0.0004, 0.2501, 0.3402], ["Ge", 0.0023, 0.7533, 0.3404], ["Ge", 0.5041, 0.2524, 0.3375], ["Ge", 0.5049, 0.758, 0.3383], ["Ge", 0.1264, 0.1236, 0.2955], ["Ge", 0.3736, 0.3764, 0.2955], ["Ge", 0.1264, 0.6236, 0.2955], ["Ge", 0.3736, 0.8764, 0.2955], ["Ge", 0.6264, 0.1236, 0.2955], ["Ge", 0.8736, 0.3764, 0.2955], ["Ge", 0.6264, 0.6236, 0.2955], ["Ge", 0.8736, 0.8764, 0.2955], ["Ge", 0.0014, 0.9986, 0.2523], ["Ge", 0.2486, 0.2514, 0.2523], ["Ge", 0.0014, 0.4986, 0.2523], ["Ge", 0.2486, 0.7514, 0.2523], ["Ge", 0.5014, 0.9986, 0.2523], ["Ge", 0.7486, 0.2514, 0.2523], ["Ge", 0.5014, 0.4986, 0.2523], ["Ge", 0.7486, 0.7514, 0.2523], ["Ge", 0.3736, 0.1236, 0.2101], ["Ge", 0.3736, 0.6236, 0.2101], ["Ge", 0.8736, 0.1236, 0.2101], ["Ge", 0.8736, 0.6236, 0.2101], ["Si", 0.1264, 0.3764, 0.2101], ["Si", 0.1264, 0.8764, 0.2101], ["Si", 0.6264, 0.3764, 0.2101], ["Si", 0.6264, 0.8764, 0.2101], ["Si", 0.2486, 0.9986, 0.1688], ["Si", 0.2486, 0.4986, 0.1688], ["Si", 0.7486, 0.9986, 0.1688], ["Si", 0.7486, 0.4986, 0.1688], ["Ge", 0.0014, 0.2514, 0.1688], ["Ge", 0.0014, 0.7514, 0.1688], ["Ge", 0.5014, 0.2514, 0.1688], ["Ge", 0.5014, 0.7514, 0.1688], ["Ge", 0.1264, 0.1236, 0.1266], ["Ge", 0.3736, 0.3764, 0.1266], ["Ge", 0.1264, 0.6236, 0.1266], ["Ge", 0.3736, 0.8764, 0.1266], ["Ge", 0.6264, 0.1236, 0.1266], ["Ge", 0.8736, 0.3764, 0.1266], ["Ge", 0.6264, 0.6236, 0.1266], ["Ge", 0.8736, 0.8764, 0.1266], ["Ge", 0.0027, 0.9997, 0.0842], ["Ge", 0.2385, 0.2555, 0.0827], ["Ge", 0.9966, 0.5035, 0.0796], ["Ge", 0.251, 0.7458, 0.0825], ["Ge", 0.4977, 0.0026, 0.0841], ["Ge", 0.7499, 0.2468, 0.0846], ["Ge", 0.5048, 0.4973, 0.0832], ["Ge", 0.7467, 0.7494, 0.0822], ["Ge", 0.3489, 0.1093, 0.0434], ["Ge", 0.3822, 0.62, 0.0389], ["Ge", 0.8767, 0.1249, 0.0425], ["Ge", 0.8467, 0.6088, 0.0346], ["Si", 0.1267, 0.3834, 0.0356], ["Si", 0.1189, 0.8687, 0.0426], ["Si", 0.6225, 0.3628, 0.0425], ["Si", 0.631, 0.8886, 0.0424], ["Si", 0.2543, 0.9637, 0.9994], ["Si", 0.2869, 0.478, 0.9956], ["Si", 0.7754, 0.9859, 0.0005], ["Si", 0.7382, 0.4478, 0.9907], ["Ge", 0.9684, 0.2748, 0.9987], ["Ge", 0.971, 0.763, 0.002], ["Ge", 0.4733, 0.2433, 0.0078], ["Ge", 0.492, 0.7796, 0.0016], ["O", 0.3124, 0.7724, 0.4655], ["O", 0.1922, 0.8271, 0.7884], ["N", 0.7209, 0.1673, 0.7863], ["O", 0.8057, 0.6529, 0.8881], ["O", 0.7534, 0.9907, 0.8825], ["Y", 0.4851, 0.3449, 0.6612], ["Y", 0.6744, 0.3088, 0.83], ["La", 0.8202, 0.64, 0.8136], ["O", 0.6062, 0.6444, 0.593], ["O", 0.7295, 0.4174, 0.5349], ["O", 0.0944, 0.6035, 0.8855], ["O", 0.4796, 0.4852, 0.8779], ["La", 0.4026, 0.8643, 0.8194], ["La", 0.044, 0.3572, 0.8228], ["O", 0.5742, 0.821, 0.8618], ["Y", 0.3614, 0.1872, 0.8362], ["O", 0.6411, 0.1401, 0.4448], ["La", 0.2167, 0.8366, 0.7113], ["N", 0.1294, 0.0287, 0.7008], ["O", 0.918, 0.9922, 0.768], ["O", 0.0708, 0.9736, 0.4781], ["O", 0.8524, 0.3605, 0.8619], ["O", 0.05, 0.7124, 0.7013], ["Y", 0.5099, 0.3369, 0.9219], ["O", 0.3358, 0.2878, 0.895], ["O", 0.4303, 0.6939, 0.7751], ["O", 0.2054, 0.5882, 0.5853], ["O", 0.8626, 0.5867, 0.6053], ["O", 0.3564, 0.8629, 0.9897], ["O", 0.7284, 0.053, 0.9613], ["La", 0.3791, 0.0193, 0.6501], ["La", 0.7325, 0.8233, 0.6039], ["La", 0.2094, 0.1797, 0.7376], ["La", 0.2094, 0.3961, 0.5993], ["O", 0.4363, 0.9233, 0.7046], ["La", 0.2255, 0.5919, 0.5115], ["O", 0.3399, 0.073, 0.7815], ["O", 0.8673, 0.8804, 0.9849], ["La", 0.4408, 0.5133, 0.8052], ["O", 0.423, 0.866, 0.5479], ["O", 0.2044, 0.9948, 0.9556], ["Y", 0.7172, 0.227, 0.5114], ["O", 0.6585, 0.3812, 0.6217], ["La", 0.688, 0.4115, 0.7349], ["Y", 0.5588, 0.4486, 0.5672], ["O", 0.4247, 0.602, 0.5309], ["La", 0.0739, 0.9781, 0.8171], ["O", 0.2335, 0.4761, 0.8223], ["La", 0.564, 0.9955, 0.9116], ["O", 0.3699, 0.2118, 0.6966], ["N", 0.8405, 0.4663, 0.6906], ["Y", 0.2584, 0.4735, 0.8889], ["La", 0.8346, 0.1749, 0.9092], ["O", 0.5644, 0.9308, 0.7775], ["La", 0.9401, 0.5024, 0.9141], ["N", 0.8577, 0.3715, 0.9735], ["La", 0.9151, 0.8521, 0.8997], ["Y", 0.1441, 0.6722, 0.8264], ["O", 0.3091, 0.0959, 0.5374], ["La", 0.024, 0.4997, 0.7142], ["O", 0.4064, 0.4506, 0.6122], ["O", 0.7267, 0.7959, 0.4732], ["O", 0.2304, 0.3783, 0.5298], ["O", 0.1425, 0.632, 0.4375], ["La", 0.8649, 0.5649, 0.5371], ["O", 0.6606, 0.4974, 0.8039], ["O", 0.6327, 0.2324, 0.6976], ["La", 0.1582, 0.159, 0.9099], ["La", 0.5227, 0.1168, 0.7487], ["O", 0.0072, 0.1874, 0.9564], ["La", 0.0096, 0.0552, 0.6424], ["O", 0.1665, 0.7798, 0.5396], ["O", 0.9944, 0.4037, 0.5615], ["O", 0.3848, 0.3717, 0.985], ["O", 0.8835, 0.2012, 0.6205], ["O", 0.0051, 0.49, 0.4773], ["La", 0.3881, 0.7043, 0.5968], ["O", 0.5299, 0.2561, 0.5338], ["O", 0.9167, 0.8207, 0.8321], ["Y", 0.3543, 0.2581, 0.5045], ["O", 0.256, 0.5448, 0.9538], ["La", 0.882, 0.8376, 0.7082], ["O", 0.9878, 0.0673, 0.8803], ["O", 0.1234, 0.8534, 0.874], ["O", 0.0771, 0.3986, 0.6535], ["O", 0.9986, 0.5579, 0.7938], ["O", 0.093, 0.3613, 0.895], ["Y", 0.5012, 0.0526, 0.5585], ["La", 0.5949, 0.6525, 0.8992], ["Y", 0.9028, 0.3935, 0.623], ["O", 0.7146, 0.7562, 0.6723], ["O", 0.6212, 0.2215, 0.8861], ["N", 0.2509, 0.8319, 0.6357], ["O", 0.8939, 0.1385, 0.5182], ["La", 0.2221, 0.7623, 0.9225], ["O", 0.9296, 0.8742, 0.6322], ["La", 0.0758, 0.7462, 0.6046], ["O", 0.205, 0.23, 0.4597], ["Y", 0.2487, 0.9279, 0.509], ["O", 0.5413, 0.7814, 0.951], ["O", 0.3191, 0.6856, 0.8653], ["Y", 0.6975, 0.5677, 0.6507], ["La", 0.0265, 0.2826, 0.5025], ["O", 0.4021, 0.0256, 0.8693], ["O", 0.4625, 0.9831, 0.4728], ["O", 0.4858, 0.2961, 0.7993], ["La", 0.743, 0.9526, 0.8109], ["O", 0.8648, 0.7979, 0.5487], ["N", 0.56, 0.5137, 0.699], ["La", 0.8678, 0.1647, 0.7371], ["O", 0.651, 0.482, 0.9531], ["O", 0.8305, 0.0384, 0.6831], ["La", 0.516, 0.7656, 0.4966], ["O", 0.8194, 0.3005, 0.4582], ["Y", 0.8423, 0.9425, 0.5081], ["La", 0.5655, 0.7635, 0.728], ["O", 0.4805, 0.1783, 0.6179], ["O", 0.0324, 0.3005, 0.753], ["O", 0.6829, 0.027, 0.5351], ["N", 0.3924, 0.3938, 0.4458], ["O", 0.5091, 0.1776, 0.9616], ["O", 0.0221, 0.7256, 0.9531], ["N", 0.5887, 0.6105, 0.4452], ["La", 0.6916, 0.1473, 0.6372], ["O", 0.7545, 0.7649, 0.7617], ["O", 0.5782, 0.9631, 0.6155], ["O", 0.1653, 0.182, 0.8301]]}, "definitions": "The barrier for holes is the channel's valence edge less the insulator's, and that for electrons is the insulator's conduction edge less the channel's. By our own rule, the glass's valence edge passes over one filled level for every 20 anions, which in oxides usually puts it 0.2 to 0.7 eV under the highest, and with nitrogen can put it further. Its conduction edge passes over up to as many empty levels that are spread over fewer than ten atoms.", "run_times": ["r²SCAN and HSE06 on the channel's crystal in our DFT code (8 atoms): 227 s on 16 vCPUs (AMD EPYC).", "melt, quench and vibrations of the glass with PET-MAD, 6 runs (97 atoms): 717 to 2,381 s each on 4 vCPUs (AMD EPYC, Intel Xeon).", "r²SCAN relaxation of the glass in our DFT code, 6 runs (97 atoms): 294 to 892 s each on 16 vCPUs (AMD EPYC, Intel Xeon).", "levels of the glass in our DFT code, once with HSE06 and twice with dielectric-dependent PBE0, 6 runs (97 atoms): 298 to 905 s each on 16 vCPUs (AMD EPYC, Intel Xeon).", "melt and quench of the insulator on the channel with PET-MAD, 10 runs (215 atoms): 1,024 to 1,356 s each on 16 vCPUs (AMD EPYC).", "r²SCAN relaxation of the stack in our DFT code, 10 runs (215 atoms): 287 to 851 s each on 16 vCPUs (AMD EPYC, Intel Xeon)."]}